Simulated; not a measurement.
{"formula": "TiPd3In", "space_group": "C2/c", "property": "orbital make-up of the electronic states", "method": {"name": "r²SCAN, with Löwdin's projections of the states", "program": "our DFT code", "known_error": "In our tests on 61 crystals, our DFT code and VASP agreed within 0.05 eV on a centre and 1 point on a share nine times in ten, but another choice of orbitals often changes a share by 10 to 60% of itself, and typically moves a centre by 0.1 eV, or by 0.3 for an early metal's d and 0.7 for a metal's p."}, "notes": ["Our DFT code projects the states on free atoms' orbitals, made orthogonal by Löwdin's method, and our own script averages over energy, so counts and shares are approximate.", "A shell's centre is the mean energy of the middle 80% of its filled states, over all its element's atoms, and its marks are the means around their 10% and 90% points. Its count includes its share of the bonds, so a formally empty shell has one too.", "Energies are from the Fermi level, and states are counted down to −12 eV, or −17 for Ti 3d, In 5s and In 5p. A shell may have gaps between its marks, so its centre is a mean and needn't be a level. Weight in a distant band can pull a mark far out, and the centre too.", "Densities of states are of both spins, and are converged to about 5%, except beside narrow peaks and in dips. Those at the Fermi level are averaged over about 0.1 eV, so beside a steep edge they take in its tail.", "The rest of the states lies in shells that aren't named, such as most elements' outer s, or in no orbital, as between the atoms. Most metals' empty p shells aren't projected on, so their neighbours' counts and shares take in part of that weight.", "These states are calculated without spin–orbit coupling, which would split In 5p."], "values": {"filled_shells": {"Ti 3d": {"electrons_per_atom": 2.7, "centre_eV": -2.12, "lower_mark_eV": -4.8, "upper_mark_eV": -0.2}, "Pd 4d": {"electrons_per_atom": 9.3, "centre_eV": -3.33, "lower_mark_eV": -4.9, "upper_mark_eV": -1.7}, "In 5s": {"electrons_per_atom": 1.1, "centre_eV": -6.5, "lower_mark_eV": -8.1, "upper_mark_eV": -1.7}, "In 5p": {"electrons_per_atom": 2.4, "centre_eV": -3.33, "lower_mark_eV": -5.6, "upper_mark_eV": -0.6}}, "states_at_the_fermi_level_per_eV_per_atom": 0.54, "mean_states_per_eV_per_atom_in_ranges_from_the_fermi_level": {"−1.5 to 0 eV": 0.56, "−0.3 to 0 eV": 0.52, "0 to 0.3 eV": 0.62, "0 to 1.5 eV": 0.83}, "shares_at_the_fermi_level_percent": {"Ti 3d": 49, "Pd 4d": 24, "In 5p": 14, "In 5s": 1, "the rest": 12}, "states_at_the_fermi_level_per_eV_per_atom_of_its_element": {"Ti 3d": 1.33, "Pd 4d": 0.21, "In 5s": 0.03, "In 5p": 0.39}}, "structure": {"cell": {"a": 4.753, "b": 14.484, "c": 4.758, "beta": 103.5}, "sites": [["Ti", "4e", 0, 0.1397, 0.25], ["Pd", "4e", 0, 0.5548, 0.25], ["Pd", "4e", 0, 0.7503, 0.25], ["Pd", "4e", 0, 0.9488, 0.25], ["In", "4e", 0, 0.3532, 0.25]], "relaxed_in": "r²SCAN", "starting_structure": "a calculated one from the Alexandria database"}, "ground_state": {"method": "r²SCAN", "program": "our DFT code", "energy_above_hull_meV_per_atom": 13, "magnetic_order": "none"}, "notes_on_the_results": {"notes": ["Within 1.5 eV of the Fermi level the density of states, per eV and atom and averaged over about 0.1 eV, is highest (1.53) at +1.20 eV. Within 1.5 eV of the Fermi level it is lowest (0.45) at +0.45 eV."]}, "run_times": {"this_property": ["Our DFT code, r²SCAN single point with density of states (10 atoms, 8×8×8 k-mesh, 3,150-point k-mesh for the density of states): 60 s on 16 vCPUs (AMD EPYC)."]}}